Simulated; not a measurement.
{"material": "amorphous Zn₀.₉Zr₀.₁O₁.₁ on 4H-SiC", "family": "amorphous insulators on GaN and silicon carbide", "design": {"channel": "4H-SiC", "host": "Zn", "guest": "Zr", "share": 0.1, "nitrogen": 0}, "what": "one periodic stack of amorphous Zn₀.₉Zr₀.₁O₁.₁ and 4H-SiC(0001), with two interfaces", "formula": "Zn54Zr6C120H24O78Si120", "method": "Quenched from the melt with the learned potential PET-MAD, and partly relaxed in r²SCAN with the channel's inner planes held. The barriers use this stack's line-up, HSE06 edges for the channel, and dielectric-dependent PBE0 edges for the vibrating glass. The channel is two mirrored halves, whose backs are capped with hydrogen and face each other across a gap.", "check_against_measurements": {"summary": "Barriers for holes were compared with 18 photoemission values from three groups, mostly of simple oxides on GaN. A change of insulator within one group's values was 0.63 eV off, against 1.03 eV for predicting no change, but among the metal oxides alone it was hardly better than predicting no change. Barriers for electrons failed the same check (1.6 eV off, no better than no change), and oxynitrides, the interface's own dipole and the other properties are unchecked.", "properties": {"barrier for holes": {"bar": "missed, with an error in a change of 0.63 eV, where 0.5 was allowed and predicting no change gives 1.03", "least_change_taken_as_resolved": "0.65 eV"}}, "failed": {"barrier for electrons": "an error in a change of 1.63 eV, against a bar of 0.50 and 1.60 for predicting no change"}}, "known_limit": "Against 12 measured cases on GaN and SiC, ten of this method's conduction edges were within about 0.8 eV, as often high as low. MgO's was about 3 eV too low, and that of an oxide of Al and Ti 1.5 eV too high. So a change in the barrier for electrons between insulators was no better than predicting none.", "caveats": ["By our own rule, a cell is partly crystallised if its cations' strongest Bragg peak is over half a perfect crystal's. Glassy ones have 0.15 to 0.4 of it, and some lie between.", "The hybrid's gaps of these glasses can miss those of real films by about 2 eV either way. Silica's is 9.9 eV against a measured 8.9 (Afanas'ev and Stesmans, 2000), and MgO's barriers on GaN are 2.3 eV for holes and 0.1 for electrons, against a measured 1.2 and 2.8 (Supardan and colleagues, 2019)."], "quench_ps": 15.0, "partly_crystallised": false, "strongest_bragg_peak_of_the_cations": 0.24, "barriers_ev": {"electrons": -1.84, "holes": 2.015}, "r2scan_gap_at_one_k_point_ev": 1.196, "largest_force_left_ev_angstrom": 0.248, "structure_from_learned_potential": {"lattice_angstrom": [[9.228, 5.328, 0.0], [-9.228, 5.328, 0.0], [0.0, 0.0, 48.246]], "sites_fractional": [["Si", 0.0003, 0.5023, 0.568], ["Si", 0.1703, 0.8368, 0.5684], ["Si", 0.003, 0.0038, 0.5679], ["Si", 0.1656, 0.3362, 0.5683], ["Si", 0.3309, 0.6676, 0.568], ["Si", 0.3362, 0.1706, 0.5671], ["Si", 0.4988, 0.5043, 0.5675], ["Si", 0.6715, 0.8385, 0.5683], ["Si", 0.5005, 0.0024, 0.5683], ["Si", 0.6678, 0.3387, 0.569], ["Si", 0.8377, 0.6723, 0.5681], ["Si", 0.8344, 0.168, 0.5685], ["C", 0.1669, 0.6697, 0.5549], ["C", 0.3352, 0.0024, 0.5548], ["C", 0.1685, 0.1705, 0.5551], ["C", 0.3316, 0.5021, 0.5549], ["C", 0.501, 0.835, 0.5557], ["C", 0.5014, 0.3377, 0.5548], ["C", 0.669, 0.6703, 0.5552], ["C", 0.8363, 0.0031, 0.5547], ["C", 0.6671, 0.1695, 0.5561], ["C", 0.8344, 0.5036, 0.5552], ["C", 0.0042, 0.8375, 0.5552], ["C", 0.9995, 0.3351, 0.555], ["Si", 0.1665, 0.6672, 0.5159], ["Si", 0.3335, 0.0001, 0.5158], ["Si", 0.1667, 0.1674, 0.5159], ["Si", 0.3328, 0.5002, 0.5158], ["Si", 0.5001, 0.8335, 0.5162], ["Si", 0.5005, 0.3342, 0.5159], ["Si", 0.6671, 0.6673, 0.516], ["Si", 0.8338, 0.0005, 0.5159], ["Si", 0.6667, 0.1673, 0.5164], ["Si", 0.8333, 0.5004, 0.5161], ["Si", 0.0007, 0.8339, 0.516], ["Si", 0.9998, 0.3334, 0.516], ["C", 0.1667, 0.5, 0.5029], ["C", 0.3333, 0.8333, 0.5029], ["C", 0.1667, 1.0, 0.5029], ["C", 0.3333, 0.3333, 0.5029], ["C", 0.5, 0.6667, 0.5029], ["C", 0.5, 0.1667, 0.5029], ["C", 0.6667, 0.5, 0.5029], ["C", 0.8333, 0.8333, 0.5029], ["C", 0.6667, 1.0, 0.5029], ["C", 0.8333, 0.3333, 0.5029], ["C", 0.0, 0.6667, 0.5029], ["C", 0.0, 0.1667, 0.5029], ["Si", 0.1667, 0.5, 0.4636], ["Si", 0.3333, 0.8333, 0.4636], ["Si", 0.1667, 1.0, 0.4636], ["Si", 0.3333, 0.3333, 0.4636], ["Si", 0.5, 0.6667, 0.4636], ["Si", 0.5, 0.1667, 0.4636], ["Si", 0.6667, 0.5, 0.4636], ["Si", 0.8333, 0.8333, 0.4636], ["Si", 0.6667, 1.0, 0.4636], ["Si", 0.8333, 0.3333, 0.4636], ["Si", 0.0, 0.6667, 0.4636], ["Si", 0.0, 0.1667, 0.4636], ["C", 0.1667, 0.6667, 0.4506], ["C", 0.3333, 0.0, 0.4506], ["C", 0.1667, 0.1667, 0.4506], ["C", 0.3333, 0.5, 0.4506], ["C", 0.5, 0.8333, 0.4506], ["C", 0.5, 0.3333, 0.4506], ["C", 0.6667, 0.6667, 0.4506], ["C", 0.8333, 0.0, 0.4506], ["C", 0.6667, 0.1667, 0.4506], ["C", 0.8333, 0.5, 0.4506], ["C", 0.0, 0.8333, 0.4506], ["C", 0.0, 0.3333, 0.4506], ["Si", 0.1667, 0.6667, 0.4114], ["Si", 0.3333, 0.0, 0.4114], ["Si", 0.1667, 0.1667, 0.4114], ["Si", 0.3333, 0.5, 0.4114], ["Si", 0.5, 0.8333, 0.4114], ["Si", 0.5, 0.3333, 0.4114], ["Si", 0.6667, 0.6667, 0.4114], ["Si", 0.8333, 0.0, 0.4114], ["Si", 0.6667, 0.1667, 0.4114], ["Si", 0.8333, 0.5, 0.4114], ["Si", 0.0, 0.8333, 0.4114], ["Si", 0.0, 0.3333, 0.4114], ["C", 1.0, 0.5, 0.3985], ["C", 0.1667, 0.8333, 0.3985], ["C", 0.0, 0.0, 0.3985], ["C", 0.1667, 0.3333, 0.3985], ["C", 0.3333, 0.6667, 0.3985], ["C", 0.3333, 0.1667, 0.3985], ["C", 0.5, 0.5, 0.3985], ["C", 0.6667, 0.8333, 0.3985], ["C", 0.5, 1.0, 0.3985], ["C", 0.6667, 0.3333, 0.3985], ["C", 0.8333, 0.6667, 0.3985], ["C", 0.8333, 0.1667, 0.3985], ["Si", 1.0, 0.5, 0.3593], ["Si", 0.1667, 0.8333, 0.3593], ["Si", 0.0, 0.0, 0.3593], ["Si", 0.1667, 0.3333, 0.3593], ["Si", 0.3333, 0.6667, 0.3593], ["Si", 0.3333, 0.1667, 0.3593], ["Si", 0.5, 0.5, 0.3593], ["Si", 0.6667, 0.8333, 0.3593], ["Si", 0.5, 1.0, 0.3593], ["Si", 0.6667, 0.3333, 0.3593], ["Si", 0.8333, 0.6667, 0.3593], ["Si", 0.8333, 0.1667, 0.3593], ["C", 0.1667, 0.6667, 0.3462], ["C", 0.3333, 0.0, 0.3462], ["C", 0.1667, 0.1667, 0.3462], ["C", 0.3333, 0.5, 0.3462], ["C", 0.5, 0.8333, 0.3462], ["C", 0.5, 0.3333, 0.3462], ["C", 0.6667, 0.6667, 0.3462], ["C", 0.8333, 0.0, 0.3462], ["C", 0.6667, 0.1667, 0.3462], ["C", 0.8333, 0.5, 0.3462], ["C", 0.0, 0.8333, 0.3462], ["C", 0.0, 0.3333, 0.3462], ["H", 0.1667, 0.6667, 0.324], ["H", 0.3333, 0.0, 0.324], ["H", 0.1667, 0.1667, 0.324], ["H", 0.3333, 0.5, 0.324], ["H", 0.5, 0.8333, 0.324], ["H", 0.5, 0.3333, 0.324], ["H", 0.6667, 0.6667, 0.324], ["H", 0.8333, 0.0, 0.324], ["H", 0.6667, 0.1667, 0.324], ["H", 0.8333, 0.5, 0.324], ["H", 0.0, 0.8333, 0.324], ["H", 0.0, 0.3333, 0.324], ["Si", 0.9999, 0.5033, 0.9998], ["Si", 0.1662, 0.839, 0.9997], ["Si", 0.9993, 0.0021, 0.9995], ["Si", 0.1649, 0.3326, 0.9988], ["Si", 0.3309, 0.6673, 0.0013], ["Si", 0.3335, 0.1697, 0.9997], ["Si", 0.5011, 0.5007, 0.999], ["Si", 0.6691, 0.8383, 0.0002], ["Si", 0.4983, 0.0023, 0.9993], ["Si", 0.6659, 0.3335, 0.9994], ["Si", 0.8361, 0.6732, 0.9995], ["Si", 0.8312, 0.1674, 0.9997], ["C", 0.1652, 0.6695, 0.0134], ["C", 0.3342, 0.0037, 0.0129], ["C", 0.1663, 0.168, 0.0126], ["C", 0.3332, 0.4992, 0.0124], ["C", 0.5004, 0.836, 0.0128], ["C", 0.5009, 0.3356, 0.0127], ["C", 0.6666, 0.6692, 0.0124], ["C", 0.8337, 0.0029, 0.013], ["C", 0.6657, 0.1679, 0.0128], ["C", 0.8321, 0.5026, 0.0121], ["C", 0.9993, 0.8369, 0.0132], ["C", 0.9989, 0.3347, 0.0124], ["Si", 0.1661, 0.6671, 0.0522], ["Si", 0.3336, 0.0007, 0.0519], ["Si", 0.1666, 0.1668, 0.0518], ["Si", 0.3333, 0.4993, 0.0518], ["Si", 0.5003, 0.8341, 0.0521], ["Si", 0.5002, 0.3338, 0.0519], ["Si", 0.6665, 0.667, 0.0519], ["Si", 0.8335, 0.0005, 0.0521], ["Si", 0.6664, 0.1669, 0.052], ["Si", 0.833, 0.5005, 0.0517], ["Si", 0.9998, 0.834, 0.0521], ["Si", 0.9999, 0.3335, 0.0518], ["C", 0.1667, 0.5, 0.0651], ["C", 0.3333, 0.8333, 0.0651], ["C", 0.1667, 1.0, 0.0651], ["C", 0.3333, 0.3333, 0.0651], ["C", 0.5, 0.6667, 0.0651], ["C", 0.5, 0.1667, 0.0651], ["C", 0.6667, 0.5, 0.0651], ["C", 0.8333, 0.8333, 0.0651], ["C", 0.6667, 1.0, 0.0651], ["C", 0.8333, 0.3333, 0.0651], ["C", 0.0, 0.6667, 0.0651], ["C", 0.0, 0.1667, 0.0651], ["Si", 0.1667, 0.5, 0.1044], ["Si", 0.3333, 0.8333, 0.1044], ["Si", 0.1667, 1.0, 0.1044], ["Si", 0.3333, 0.3333, 0.1044], ["Si", 0.5, 0.6667, 0.1044], ["Si", 0.5, 0.1667, 0.1044], ["Si", 0.6667, 0.5, 0.1044], ["Si", 0.8333, 0.8333, 0.1044], ["Si", 0.6667, 1.0, 0.1044], ["Si", 0.8333, 0.3333, 0.1044], ["Si", 0.0, 0.6667, 0.1044], ["Si", 0.0, 0.1667, 0.1044], ["C", 0.1667, 0.6667, 0.1174], ["C", 0.3333, 0.0, 0.1174], ["C", 0.1667, 0.1667, 0.1174], ["C", 0.3333, 0.5, 0.1174], ["C", 0.5, 0.8333, 0.1174], ["C", 0.5, 0.3333, 0.1174], ["C", 0.6667, 0.6667, 0.1174], ["C", 0.8333, 0.0, 0.1174], ["C", 0.6667, 0.1667, 0.1174], ["C", 0.8333, 0.5, 0.1174], ["C", 0.0, 0.8333, 0.1174], ["C", 0.0, 0.3333, 0.1174], ["Si", 0.1667, 0.6667, 0.1566], ["Si", 0.3333, 0.0, 0.1566], ["Si", 0.1667, 0.1667, 0.1566], ["Si", 0.3333, 0.5, 0.1566], ["Si", 0.5, 0.8333, 0.1566], ["Si", 0.5, 0.3333, 0.1566], ["Si", 0.6667, 0.6667, 0.1566], ["Si", 0.8333, 0.0, 0.1566], ["Si", 0.6667, 0.1667, 0.1566], ["Si", 0.8333, 0.5, 0.1566], ["Si", 0.0, 0.8333, 0.1566], ["Si", 0.0, 0.3333, 0.1566], ["C", 1.0, 0.5, 0.1695], ["C", 0.1667, 0.8333, 0.1695], ["C", 0.0, 0.0, 0.1695], ["C", 0.1667, 0.3333, 0.1695], ["C", 0.3333, 0.6667, 0.1695], ["C", 0.3333, 0.1667, 0.1695], ["C", 0.5, 0.5, 0.1695], ["C", 0.6667, 0.8333, 0.1695], ["C", 0.5, 1.0, 0.1695], ["C", 0.6667, 0.3333, 0.1695], ["C", 0.8333, 0.6667, 0.1695], ["C", 0.8333, 0.1667, 0.1695], ["Si", 1.0, 0.5, 0.2088], ["Si", 0.1667, 0.8333, 0.2088], ["Si", 0.0, 0.0, 0.2088], ["Si", 0.1667, 0.3333, 0.2088], ["Si", 0.3333, 0.6667, 0.2088], ["Si", 0.3333, 0.1667, 0.2088], ["Si", 0.5, 0.5, 0.2088], ["Si", 0.6667, 0.8333, 0.2088], ["Si", 0.5, 1.0, 0.2088], ["Si", 0.6667, 0.3333, 0.2088], ["Si", 0.8333, 0.6667, 0.2088], ["Si", 0.8333, 0.1667, 0.2088], ["C", 0.1667, 0.6667, 0.2218], ["C", 0.3333, 0.0, 0.2218], ["C", 0.1667, 0.1667, 0.2218], ["C", 0.3333, 0.5, 0.2218], ["C", 0.5, 0.8333, 0.2218], ["C", 0.5, 0.3333, 0.2218], ["C", 0.6667, 0.6667, 0.2218], ["C", 0.8333, 0.0, 0.2218], ["C", 0.6667, 0.1667, 0.2218], ["C", 0.8333, 0.5, 0.2218], ["C", 0.0, 0.8333, 0.2218], ["C", 0.0, 0.3333, 0.2218], ["H", 0.1667, 0.6667, 0.244], ["H", 0.3333, 0.0, 0.244], ["H", 0.1667, 0.1667, 0.244], ["H", 0.3333, 0.5, 0.244], ["H", 0.5, 0.8333, 0.244], ["H", 0.5, 0.3333, 0.244], ["H", 0.6667, 0.6667, 0.244], ["H", 0.8333, 0.0, 0.244], ["H", 0.6667, 0.1667, 0.244], ["H", 0.8333, 0.5, 0.244], ["H", 0.0, 0.8333, 0.244], ["H", 0.0, 0.3333, 0.244], ["O", 0.1495, 0.0195, 0.9138], ["O", 0.351, 0.885, 0.6597], ["O", 0.9037, 0.197, 0.7566], ["O", 0.5189, 0.7383, 0.7062], ["Zn", 0.236, 0.0816, 0.7845], ["O", 0.1663, 0.0134, 0.6463], ["Zn", 0.4798, 0.356, 0.6723], ["Zn", 0.0022, 0.8338, 0.6254], ["O", 0.7905, 0.8072, 0.905], ["Zn", 0.8734, 0.46, 0.8318], ["Zn", 0.111, 0.4856, 0.799], ["Zr", 0.5205, 0.8946, 0.7943], ["Zn", 0.7097, 0.7285, 0.7732], ["O", 0.6645, 0.3532, 0.6023], ["O", 0.8974, 0.357, 0.8027], ["O", 0.1625, 0.3369, 0.6026], ["O", 0.0784, 0.9315, 0.7013], ["O", 0.6972, 0.3464, 0.7521], ["O", 0.3285, 0.6659, 0.9676], ["O", 0.9776, 0.1575, 0.654], ["O", 0.8389, 0.6826, 0.9653], ["O", 0.6602, 0.3292, 0.9651], ["O", 0.1645, 0.8433, 0.9665], ["O", 0.9058, 0.7426, 0.7748], ["Zn", 0.9883, 0.3285, 0.9485], ["O", 0.2883, 0.8975, 0.8693], ["O", 0.478, 0.1705, 0.9043], ["Zn", 0.3454, 0.4491, 0.7759], ["Zr", 0.7476, 0.2202, 0.775], ["Zn", 0.0192, 0.0217, 0.6738], ["Zn", 0.1458, 0.654, 0.6255], ["Zn", 0.1691, 0.3428, 0.673], ["O", 0.5048, 0.1863, 0.656], ["Zn", 0.8257, 0.4573, 0.7232], ["Zr", 0.9492, 0.8282, 0.7354], ["O", 0.6507, 0.4924, 0.9091], ["O", 0.495, 0.5129, 0.6012], ["O", 0.1104, 0.0285, 0.7517], ["Zr", 0.235, 0.5098, 0.9025], ["O", 0.0696, 0.621, 0.8226], ["O", 0.0075, 0.006, 0.6022], ["Zn", 0.0221, 0.7661, 0.8081], ["Zn", 0.1475, 0.8495, 0.9021], ["Zn", 0.1685, 0.1532, 0.9443], ["Zn", 0.6063, 0.7923, 0.8931], ["O", 0.3224, 0.3475, 0.6507], ["Zn", 0.4568, 0.9823, 0.8922], ["O", 0.3791, 0.0632, 0.7137], ["O", 0.1983, 0.6868, 0.704], ["O", 0.1776, 0.84, 0.6031], ["O", 0.2474, 0.5533, 0.8641], ["Zn", 0.6195, 0.3293, 0.8847], ["Zn", 0.9774, 0.5335, 0.9041], ["Zn", 0.505, 0.0525, 0.6853], ["O", 0.5406, 0.564, 0.7592], ["O", 0.0387, 0.096, 0.8076], ["Zr", 0.7819, 0.6714, 0.8738], ["O", 0.0099, 0.3822, 0.9101], ["Zn", 0.6984, 0.325, 0.6403], ["Zn", 0.349, 0.7003, 0.6775], ["O", 0.8992, 0.7851, 0.8399], ["O", 0.8368, 0.8461, 0.6587], ["O", 0.2676, 0.3306, 0.9108], ["O", 0.9369, 0.3782, 0.7078], ["Zn", 0.4071, 0.9672, 0.7421], ["Zn", 0.4858, 0.1626, 0.9454], ["Zn", 0.8701, 0.9203, 0.8198], ["Zn", 0.0579, 0.33, 0.7319], ["Zn", 0.2706, 0.1722, 0.89], ["O", 0.5926, 0.6657, 0.8613], ["O", 0.6749, 0.8471, 0.9655], ["O", 0.6732, 0.0244, 0.6879], ["Zn", 0.4631, 0.4485, 0.922], ["O", 0.6722, 0.4927, 0.6568], ["O", 0.4881, 0.9943, 0.6029], ["O", 0.1865, 0.4786, 0.7596], ["O", 0.3002, 0.2032, 0.8514], ["O", 0.1538, 0.3195, 0.9648], ["Zn", 0.8499, 0.2044, 0.6802], ["O", 0.8382, 0.1647, 0.6023], ["O", 0.4141, 0.7723, 0.8259], ["O", 0.8444, 0.6834, 0.6021], ["O", 0.0056, 0.502, 0.6016], ["O", 0.5137, 0.5098, 0.9645], ["O", 0.4591, 0.3746, 0.7119], ["Zn", 0.8371, 0.6649, 0.6718], ["Zn", 0.5004, 0.6844, 0.9519], ["Zn", 0.4195, 0.6003, 0.8399], ["O", 0.1842, 0.5204, 0.6549], ["O", 0.9964, 0.0041, 0.9655], ["O", 0.6092, 0.0204, 0.7534], ["Zn", 0.8477, 0.007, 0.6238], ["O", 0.7973, 0.8765, 0.7386], ["O", 0.3571, 0.2728, 0.7733], ["Zn", 0.6652, 0.5373, 0.6187], ["O", 0.6791, 0.8544, 0.6022], ["Zn", 0.2459, 0.6539, 0.7397], ["O", 0.5037, 0.01, 0.9652], ["O", 0.0282, 0.6956, 0.6557], ["Zn", 0.2776, 0.0226, 0.8414], ["O", 0.854, 0.6385, 0.7123], ["O", 0.1319, 0.2391, 0.7069], ["O", 0.4489, 0.6292, 0.9145], ["O", 0.4887, 0.7111, 0.6497], ["Zr", 0.3509, 0.0292, 0.6308], ["O", 0.6039, 0.9592, 0.907], ["O", 0.2734, 0.452, 0.8133], ["Zn", 0.9867, 0.3335, 0.6233], ["Zn", 0.7123, 0.5087, 0.947], ["Zn", 0.6652, 0.0099, 0.9446], ["O", 0.2183, 0.9333, 0.807], ["Zn", 0.0244, 0.5246, 0.6771], ["O", 0.3374, 0.1783, 0.9658], ["Zn", 0.6601, 0.9293, 0.7248], ["O", 0.3493, 0.8066, 0.7656], ["O", 0.7513, 0.4605, 0.8591], ["O", 0.3239, 0.6672, 0.6023], ["Zn", 0.5246, 0.3587, 0.7502], ["Zn", 0.1999, 0.2573, 0.8259], ["O", 0.3357, 0.1634, 0.601], ["O", 0.1995, 0.6821, 0.9122], ["Zn", 0.1893, 0.1909, 0.6239], ["O", 0.826, 0.1644, 0.9654], ["Zn", 0.8774, 0.8519, 0.9404], ["Zn", 0.2469, 0.149, 0.7191], ["Zn", 0.5032, 0.8321, 0.6195], ["Zn", 0.1752, 0.8412, 0.6837], ["Zn", 0.3566, 0.5209, 0.6283], ["Zn", 0.5052, 0.5679, 0.719], ["O", 0.0048, 0.5056, 0.9656], ["O", 0.8735, 0.352, 0.6537], ["O", 0.6986, 0.8672, 0.7976], ["O", 0.6005, 0.0984, 0.8045], ["Zn", 0.175, 0.6898, 0.951], ["Zn", 0.6569, 0.8254, 0.6724], ["Zn", 0.9843, 0.0893, 0.769], ["Zn", 0.2375, 0.7224, 0.8466], ["O", 0.9569, 0.6853, 0.8951]]}, "structure_after_r2scan": {"lattice_angstrom": [[9.228, 5.328, 0.0], [-9.228, 5.328, 0.0], [0.0, 0.0, 48.246]], "sites_fractional": [["Si", 0.9993, 0.499, 0.568], ["Si", 0.1688, 0.834, 0.5682], ["Si", 0.0022, 0.0009, 0.5676], ["Si", 0.1661, 0.3328, 0.5685], ["Si", 0.3292, 0.6639, 0.5684], ["Si", 0.3358, 0.1664, 0.5676], ["Si", 0.4983, 0.5014, 0.5678], ["Si", 0.6709, 0.8364, 0.5687], ["Si", 0.4992, 0.9981, 0.5686], ["Si", 0.6667, 0.3346, 0.5688], ["Si", 0.8367, 0.6692, 0.5682], ["Si", 0.8341, 0.1671, 0.5684], ["C", 0.1659, 0.6669, 0.5551], ["C", 0.3347, 0.9995, 0.555], ["C", 0.1686, 0.1676, 0.5553], ["C", 0.3314, 0.4996, 0.5553], ["C", 0.5, 0.8315, 0.5561], ["C", 0.5004, 0.3346, 0.5552], ["C", 0.6683, 0.6682, 0.5556], ["C", 0.8355, 0.0012, 0.5551], ["C", 0.666, 0.1661, 0.5561], ["C", 0.8336, 0.5007, 0.5553], ["C", 0.0027, 0.8347, 0.5552], ["C", 0.0002, 0.333, 0.5551], ["Si", 0.1664, 0.6667, 0.5159], ["Si", 0.3336, 0.9997, 0.5159], ["Si", 0.167, 0.167, 0.516], ["Si", 0.3326, 0.4998, 0.516], ["Si", 0.4999, 0.8328, 0.5163], ["Si", 0.5001, 0.3335, 0.516], ["Si", 0.6671, 0.667, 0.5162], ["Si", 0.8337, 0.0001, 0.5159], ["Si", 0.6663, 0.1665, 0.5164], ["Si", 0.8332, 0.5, 0.5161], ["Si", 0.0005, 0.8334, 0.5159], ["Si", 1.0, 0.3331, 0.516], ["C", 0.1667, 0.5, 0.5029], ["C", 0.3333, 0.8333, 0.5029], ["C", 0.1667, 1.0, 0.5029], ["C", 0.3333, 0.3333, 0.5029], ["C", 0.5, 0.6667, 0.5029], ["C", 0.5, 0.1667, 0.5029], ["C", 0.6667, 0.5, 0.5029], ["C", 0.8333, 0.8333, 0.5029], ["C", 0.6667, 1.0, 0.5029], ["C", 0.8333, 0.3333, 0.5029], ["C", 0.0, 0.6667, 0.5029], ["C", 0.0, 0.1667, 0.5029], ["Si", 0.1667, 0.5, 0.4636], ["Si", 0.3333, 0.8333, 0.4636], ["Si", 0.1667, 1.0, 0.4636], ["Si", 0.3333, 0.3333, 0.4636], ["Si", 0.5, 0.6667, 0.4636], ["Si", 0.5, 0.1667, 0.4636], ["Si", 0.6667, 0.5, 0.4636], ["Si", 0.8333, 0.8333, 0.4636], ["Si", 0.6667, 1.0, 0.4636], ["Si", 0.8333, 0.3333, 0.4636], ["Si", 0.0, 0.6667, 0.4636], ["Si", 0.0, 0.1667, 0.4636], ["C", 0.1667, 0.6667, 0.4506], ["C", 0.3333, 0.0, 0.4506], ["C", 0.1667, 0.1667, 0.4506], ["C", 0.3333, 0.5, 0.4506], ["C", 0.5, 0.8333, 0.4506], ["C", 0.5, 0.3333, 0.4506], ["C", 0.6667, 0.6667, 0.4506], ["C", 0.8333, 0.0, 0.4506], ["C", 0.6667, 0.1667, 0.4506], ["C", 0.8333, 0.5, 0.4506], ["C", 0.0, 0.8333, 0.4506], ["C", 0.0, 0.3333, 0.4506], ["Si", 0.1667, 0.6667, 0.4114], ["Si", 0.3333, 0.0, 0.4114], ["Si", 0.1667, 0.1667, 0.4114], ["Si", 0.3333, 0.5, 0.4114], ["Si", 0.5, 0.8333, 0.4114], ["Si", 0.5, 0.3333, 0.4114], ["Si", 0.6667, 0.6667, 0.4114], ["Si", 0.8333, 0.0, 0.4114], ["Si", 0.6667, 0.1667, 0.4114], ["Si", 0.8333, 0.5, 0.4114], ["Si", 0.0, 0.8333, 0.4114], ["Si", 0.0, 0.3333, 0.4114], ["C", 1.0, 0.5, 0.3985], ["C", 0.1667, 0.8333, 0.3985], ["C", 0.0, 0.0, 0.3985], ["C", 0.1667, 0.3333, 0.3985], ["C", 0.3333, 0.6667, 0.3985], ["C", 0.3333, 0.1667, 0.3985], ["C", 0.5, 0.5, 0.3985], ["C", 0.6667, 0.8333, 0.3985], ["C", 0.5, 1.0, 0.3985], ["C", 0.6667, 0.3333, 0.3985], ["C", 0.8333, 0.6667, 0.3985], ["C", 0.8333, 0.1667, 0.3985], ["Si", 1.0, 0.5, 0.3593], ["Si", 0.1667, 0.8333, 0.3593], ["Si", 0.0, 0.0, 0.3593], ["Si", 0.1667, 0.3333, 0.3593], ["Si", 0.3333, 0.6667, 0.3593], ["Si", 0.3333, 0.1667, 0.3593], ["Si", 0.5, 0.5, 0.3593], ["Si", 0.6667, 0.8333, 0.3593], ["Si", 0.5, 1.0, 0.3593], ["Si", 0.6667, 0.3333, 0.3593], ["Si", 0.8333, 0.6667, 0.3593], ["Si", 0.8333, 0.1667, 0.3593], ["C", 0.1667, 0.6667, 0.3462], ["C", 0.3333, 0.0, 0.3462], ["C", 0.1667, 0.1667, 0.3462], ["C", 0.3333, 0.5, 0.3462], ["C", 0.5, 0.8333, 0.3462], ["C", 0.5, 0.3333, 0.3462], ["C", 0.6667, 0.6667, 0.3462], ["C", 0.8333, 0.0, 0.3462], ["C", 0.6667, 0.1667, 0.3462], ["C", 0.8333, 0.5, 0.3462], ["C", 0.0, 0.8333, 0.3462], ["C", 0.0, 0.3333, 0.3462], ["H", 0.1667, 0.6667, 0.324], ["H", 0.3333, 0.0, 0.324], ["H", 0.1667, 0.1667, 0.324], ["H", 0.3333, 0.5, 0.324], ["H", 0.5, 0.8333, 0.324], ["H", 0.5, 0.3333, 0.324], ["H", 0.6667, 0.6667, 0.324], ["H", 0.8333, 0.0, 0.324], ["H", 0.6667, 0.1667, 0.324], ["H", 0.8333, 0.5, 0.324], ["H", 0.0, 0.8333, 0.324], ["H", 0.0, 0.3333, 0.324], ["Si", 0.9971, 0.4994, 0.9997], ["Si", 0.1639, 0.8331, 0.999], ["Si", 0.9997, 0.9999, 0.9989], ["Si", 0.1664, 0.3346, 0.9998], ["Si", 0.3314, 0.6653, 0.0014], ["Si", 0.3337, 0.1665, 0.0], ["Si", 0.5005, 0.497, 0.0], ["Si", 0.667, 0.8329, 0.0004], ["Si", 0.4984, 0.9973, 0.9997], ["Si", 0.6656, 0.3314, 0.9991], ["Si", 0.8345, 0.6693, 0.9988], ["Si", 0.8295, 0.163, 0.9998], ["C", 0.1639, 0.6657, 0.013], ["C", 0.3323, 0.9988, 0.0124], ["C", 0.1664, 0.167, 0.0123], ["C", 0.3337, 0.4986, 0.0131], ["C", 0.4998, 0.8327, 0.0132], ["C", 0.5003, 0.3316, 0.0129], ["C", 0.6668, 0.6659, 0.0126], ["C", 0.8335, 0.9994, 0.0127], ["C", 0.665, 0.1655, 0.0127], ["C", 0.8312, 0.5, 0.012], ["C", 0.9989, 0.8343, 0.0125], ["C", 0.9976, 0.3321, 0.0124], ["Si", 0.1658, 0.6666, 0.0521], ["Si", 0.3331, 0.9996, 0.0518], ["Si", 0.1665, 0.1665, 0.0518], ["Si", 0.3335, 0.4994, 0.0522], ["Si", 0.5001, 0.8335, 0.0522], ["Si", 0.5002, 0.333, 0.052], ["Si", 0.6668, 0.6665, 0.0519], ["Si", 0.8335, 0.9998, 0.052], ["Si", 0.6662, 0.1665, 0.0519], ["Si", 0.8327, 0.5, 0.0517], ["Si", 0.9996, 0.8335, 0.0518], ["Si", 0.9994, 0.333, 0.0519], ["C", 0.1667, 0.5, 0.0651], ["C", 0.3333, 0.8333, 0.0651], ["C", 0.1667, 1.0, 0.0651], ["C", 0.3333, 0.3333, 0.0651], ["C", 0.5, 0.6667, 0.0651], ["C", 0.5, 0.1667, 0.0651], ["C", 0.6667, 0.5, 0.0651], ["C", 0.8333, 0.8333, 0.0651], ["C", 0.6667, 1.0, 0.0651], ["C", 0.8333, 0.3333, 0.0651], ["C", 0.0, 0.6667, 0.0651], ["C", 0.0, 0.1667, 0.0651], ["Si", 0.1667, 0.5, 0.1044], ["Si", 0.3333, 0.8333, 0.1044], ["Si", 0.1667, 1.0, 0.1044], ["Si", 0.3333, 0.3333, 0.1044], ["Si", 0.5, 0.6667, 0.1044], ["Si", 0.5, 0.1667, 0.1044], ["Si", 0.6667, 0.5, 0.1044], ["Si", 0.8333, 0.8333, 0.1044], ["Si", 0.6667, 1.0, 0.1044], ["Si", 0.8333, 0.3333, 0.1044], ["Si", 0.0, 0.6667, 0.1044], ["Si", 0.0, 0.1667, 0.1044], ["C", 0.1667, 0.6667, 0.1174], ["C", 0.3333, 0.0, 0.1174], ["C", 0.1667, 0.1667, 0.1174], ["C", 0.3333, 0.5, 0.1174], ["C", 0.5, 0.8333, 0.1174], ["C", 0.5, 0.3333, 0.1174], ["C", 0.6667, 0.6667, 0.1174], ["C", 0.8333, 0.0, 0.1174], ["C", 0.6667, 0.1667, 0.1174], ["C", 0.8333, 0.5, 0.1174], ["C", 0.0, 0.8333, 0.1174], ["C", 0.0, 0.3333, 0.1174], ["Si", 0.1667, 0.6667, 0.1566], ["Si", 0.3333, 0.0, 0.1566], ["Si", 0.1667, 0.1667, 0.1566], ["Si", 0.3333, 0.5, 0.1566], ["Si", 0.5, 0.8333, 0.1566], ["Si", 0.5, 0.3333, 0.1566], ["Si", 0.6667, 0.6667, 0.1566], ["Si", 0.8333, 0.0, 0.1566], ["Si", 0.6667, 0.1667, 0.1566], ["Si", 0.8333, 0.5, 0.1566], ["Si", 0.0, 0.8333, 0.1566], ["Si", 0.0, 0.3333, 0.1566], ["C", 1.0, 0.5, 0.1695], ["C", 0.1667, 0.8333, 0.1695], ["C", 0.0, 0.0, 0.1695], ["C", 0.1667, 0.3333, 0.1695], ["C", 0.3333, 0.6667, 0.1695], ["C", 0.3333, 0.1667, 0.1695], ["C", 0.5, 0.5, 0.1695], ["C", 0.6667, 0.8333, 0.1695], ["C", 0.5, 1.0, 0.1695], ["C", 0.6667, 0.3333, 0.1695], ["C", 0.8333, 0.6667, 0.1695], ["C", 0.8333, 0.1667, 0.1695], ["Si", 1.0, 0.5, 0.2088], ["Si", 0.1667, 0.8333, 0.2088], ["Si", 0.0, 0.0, 0.2088], ["Si", 0.1667, 0.3333, 0.2088], ["Si", 0.3333, 0.6667, 0.2088], ["Si", 0.3333, 0.1667, 0.2088], ["Si", 0.5, 0.5, 0.2088], ["Si", 0.6667, 0.8333, 0.2088], ["Si", 0.5, 1.0, 0.2088], ["Si", 0.6667, 0.3333, 0.2088], ["Si", 0.8333, 0.6667, 0.2088], ["Si", 0.8333, 0.1667, 0.2088], ["C", 0.1667, 0.6667, 0.2218], ["C", 0.3333, 0.0, 0.2218], ["C", 0.1667, 0.1667, 0.2218], ["C", 0.3333, 0.5, 0.2218], ["C", 0.5, 0.8333, 0.2218], ["C", 0.5, 0.3333, 0.2218], ["C", 0.6667, 0.6667, 0.2218], ["C", 0.8333, 0.0, 0.2218], ["C", 0.6667, 0.1667, 0.2218], ["C", 0.8333, 0.5, 0.2218], ["C", 0.0, 0.8333, 0.2218], ["C", 0.0, 0.3333, 0.2218], ["H", 0.1667, 0.6667, 0.244], ["H", 0.3333, 0.0, 0.244], ["H", 0.1667, 0.1667, 0.244], ["H", 0.3333, 0.5, 0.244], ["H", 0.5, 0.8333, 0.244], ["H", 0.5, 0.3333, 0.244], ["H", 0.6667, 0.6667, 0.244], ["H", 0.8333, 0.0, 0.244], ["H", 0.6667, 0.1667, 0.244], ["H", 0.8333, 0.5, 0.244], ["H", 0.0, 0.8333, 0.244], ["H", 0.0, 0.3333, 0.244], ["O", 0.1216, 0.9339, 0.9113], ["O", 0.3517, 0.8641, 0.659], ["O", 0.9039, 0.1341, 0.7579], ["O", 0.5185, 0.6988, 0.7054], ["Zn", 0.2274, 0.0216, 0.7834], ["O", 0.161, 0.9882, 0.6475], ["Zn", 0.4909, 0.3336, 0.6716], ["Zn", 0.9928, 0.8303, 0.6255], ["O", 0.8046, 0.7739, 0.9044], ["Zn", 0.8838, 0.3974, 0.8338], ["Zn", 0.1166, 0.4278, 0.7992], ["Zr", 0.532, 0.8361, 0.7937], ["Zn", 0.7094, 0.6571, 0.7767], ["O", 0.6624, 0.3439, 0.6023], ["O", 0.9024, 0.2999, 0.8033], ["O", 0.1645, 0.3294, 0.6031], ["O", 0.0887, 0.8889, 0.7053], ["O", 0.6997, 0.2914, 0.7528], ["O", 0.3287, 0.6628, 0.9676], ["O", 0.9766, 0.1193, 0.6548], ["O", 0.8419, 0.6763, 0.9644], ["O", 0.6622, 0.3271, 0.9644], ["O", 0.1554, 0.8275, 0.9654], ["O", 0.9013, 0.6715, 0.7757], ["Zn", 0.9844, 0.3218, 0.9493], ["O", 0.2853, 0.8394, 0.8684], ["O", 0.4614, 0.1173, 0.9062], ["Zn", 0.3389, 0.3777, 0.7754], ["Zr", 0.7504, 0.1649, 0.7755], ["Zn", 0.0242, 0.9878, 0.6775], ["Zn", 0.1451, 0.6569, 0.6236], ["Zn", 0.179, 0.3023, 0.6751], ["O", 0.5146, 0.1629, 0.6567], ["Zn", 0.8318, 0.3988, 0.7241], ["Zr", 0.9415, 0.7648, 0.7366], ["O", 0.6413, 0.4421, 0.9096], ["O", 0.495, 0.5079, 0.6016], ["O", 0.0689, 0.9615, 0.7569], ["Zr", 0.2393, 0.4726, 0.9041], ["O", 0.0759, 0.5631, 0.8231], ["O", 0.0067, 0.0021, 0.6022], ["Zn", 0.0181, 0.7018, 0.8093], ["Zn", 0.1331, 0.7713, 0.8995], ["Zn", 0.1716, 0.1705, 0.948], ["Zn", 0.6168, 0.7565, 0.8962], ["O", 0.3289, 0.3174, 0.6505], ["Zn", 0.4399, 0.9253, 0.8952], ["O", 0.3979, 0.0339, 0.717], ["O", 0.2098, 0.6527, 0.7056], ["O", 0.1734, 0.836, 0.603], ["O", 0.2495, 0.4992, 0.8647], ["Zn", 0.6113, 0.2743, 0.8877], ["Zn", 0.9356, 0.4407, 0.896], ["Zn", 0.5087, 0.0204, 0.6849], ["O", 0.5373, 0.4994, 0.7629], ["O", 0.0127, 0.0388, 0.8167], ["Zr", 0.7752, 0.6194, 0.8792], ["O", 0.0152, 0.3358, 0.9098], ["Zn", 0.7071, 0.3075, 0.6388], ["Zn", 0.3538, 0.6623, 0.6784], ["O", 0.8987, 0.7084, 0.8432], ["O", 0.8482, 0.8055, 0.6632], ["O", 0.2729, 0.2866, 0.9145], ["O", 0.9501, 0.3285, 0.7084], ["Zn", 0.4159, 0.9164, 0.7423], ["Zn", 0.4882, 0.1511, 0.9473], ["Zn", 0.8641, 0.8483, 0.8269], ["Zn", 0.0567, 0.2634, 0.733], ["Zn", 0.2615, 0.1142, 0.896], ["O", 0.5968, 0.6154, 0.8624], ["O", 0.6666, 0.834, 0.9662], ["O", 0.6772, 0.9893, 0.6879], ["Zn", 0.4699, 0.4151, 0.9294], ["O", 0.6806, 0.4719, 0.6554], ["O", 0.485, 0.9847, 0.6033], ["O", 0.1871, 0.4217, 0.7599], ["O", 0.2895, 0.1468, 0.8563], ["O", 0.1602, 0.3333, 0.9655], ["Zn", 0.8518, 0.1687, 0.6789], ["O", 0.8401, 0.1684, 0.6024], ["O", 0.4208, 0.7085, 0.8243], ["O", 0.8434, 0.6781, 0.6025], ["O", 0.0037, 0.4964, 0.6018], ["O", 0.5066, 0.5, 0.9661], ["O", 0.5106, 0.3741, 0.7103], ["Zn", 0.8505, 0.6239, 0.6726], ["Zn", 0.4963, 0.6699, 0.9521], ["Zn", 0.421, 0.5386, 0.8413], ["O", 0.1913, 0.4756, 0.6582], ["O", 0.0056, 0.0055, 0.9646], ["O", 0.6172, 0.9648, 0.7537], ["Zn", 0.8487, 0.0128, 0.6224], ["O", 0.7631, 0.7727, 0.7353], ["O", 0.3357, 0.1953, 0.763], ["Zn", 0.6642, 0.5253, 0.6186], ["O", 0.6799, 0.8544, 0.6029], ["Zn", 0.2499, 0.5988, 0.7401], ["O", 0.5043, 0.9987, 0.9654], ["O", 0.0413, 0.659, 0.6574], ["Zn", 0.2624, 0.969, 0.8438], ["O", 0.8794, 0.5843, 0.712], ["O", 0.1356, 0.18, 0.7069], ["O", 0.4541, 0.5898, 0.9153], ["O", 0.4907, 0.69, 0.649], ["Zr", 0.3513, 0.0183, 0.6314], ["O", 0.5995, 0.919, 0.9083], ["O", 0.2738, 0.3838, 0.8137], ["Zn", 0.9982, 0.3356, 0.6233], ["Zn", 0.7786, 0.5053, 0.943], ["Zn", 0.667, 0.9925, 0.9455], ["O", 0.2057, 0.8841, 0.8087], ["Zn", 0.0353, 0.4896, 0.6787], ["O", 0.3382, 0.1725, 0.9657], ["Zn", 0.669, 0.885, 0.7233], ["O", 0.356, 0.7549, 0.7658], ["O", 0.7818, 0.3891, 0.866], ["O", 0.3181, 0.6595, 0.603], ["Zn", 0.5266, 0.3004, 0.7456], ["Zn", 0.1847, 0.198, 0.8315], ["O", 0.3333, 0.1524, 0.6017], ["O", 0.2112, 0.6449, 0.9122], ["Zn", 0.1811, 0.171, 0.6241], ["O", 0.8239, 0.1571, 0.9654], ["Zn", 0.9606, 0.8434, 0.9383], ["Zn", 0.2342, 0.0841, 0.7248], ["Zn", 0.4978, 0.8177, 0.6203], ["Zn", 0.1815, 0.8035, 0.6846], ["Zn", 0.3499, 0.4948, 0.629], ["Zn", 0.5497, 0.5583, 0.7226], ["O", 0.994, 0.4972, 0.9651], ["O", 0.8758, 0.3251, 0.6546], ["O", 0.7214, 0.8206, 0.7972], ["O", 0.607, 0.0375, 0.8049], ["Zn", 0.1713, 0.6741, 0.9499], ["Zn", 0.6617, 0.781, 0.6709], ["Zn", 0.9506, 0.016, 0.7789], ["Zn", 0.2497, 0.6707, 0.8458], ["O", 0.9309, 0.6069, 0.9062]]}, "definitions": "The barrier for holes is the channel's valence edge less the insulator's, and that for electrons is the insulator's conduction edge less the channel's. By our own rule, the glass's valence edge passes over one filled level for every 20 anions, which in oxides usually puts it 0.2 to 0.7 eV under the highest, and with nitrogen can put it further. Its conduction edge passes over up to as many empty levels that are spread over fewer than ten atoms.", "run_times": ["r²SCAN and HSE06 on the channel's crystal (8 atoms): 8 s on 16 vCPUs (Intel Xeon).", "melt, quench and vibrations of the glass with PET-MAD, 6 runs (134 atoms): 2,871 to 3,085 s each on 4 vCPUs (AMD EPYC).", "r²SCAN relaxation of the glass in the DFT code, 6 runs (134 atoms): 192 to 820 s each on 16 vCPUs (AMD EPYC, Intel Xeon).", "levels of the glass in the DFT code, once with HSE06 and twice with dielectric-dependent PBE0, 6 runs (134 atoms): 472 to 1,155 s each on 16 vCPUs (AMD EPYC, Intel Xeon).", "melt and quench of the insulator on the channel with PET-MAD, 10 runs (306 atoms): 1,119 to 6,105 s each on 16 vCPUs (AMD EPYC, Intel Xeon).", "r²SCAN relaxation of the stack in the DFT code, 10 runs (402 atoms): 207 to 806 s each on 16 vCPUs (AMD EPYC, Intel Xeon)."]}